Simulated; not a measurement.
{"formula": "NpFe2Si2", "space_group": "I4/mmm", "property": "magnetic ground state among collinear orders", "method": {"name": "r²SCAN", "program": "dft", "known_error": "On compounds of Ce, Yb and the actinides in our tests, it told rightly whether a magnet has a net moment or is an antiferromagnet in 29 of 41, and gave moments to 30 of 43 that have no magnetic order."}, "notes": ["The moments are spins alone, and a site's is that within a sphere whose radius is about 0.4 of its atom's shortest bond.", "The values with spin–orbit coupling rest on a further run, with no atom moved and the spins started along c. All the others leave it out.", "A partly filled 5f shell has several states in r²SCAN, and a calculation can end in one that is up to 0.1 eV per atom above the lowest, with another gap and another ranking of the magnetic orders. In our tests, r²SCAN's volumes for metals with moments on uranium, plutonium or americium ran from 6% too small to 15% too large.", "The moments on neptunium are the spins alone, without the orbital moment, which opposes the spin and is usually as large or larger. The real moments on neptunium, and their order, may be quite different, and in many such metals they vanish.", "DFT can miss strong correlation in the 5f bands of neptunium, so the real states at the Fermi level may be quite different.", "r²SCAN can give a metal moments that are too large, or that the real one lacks, and can choose the wrong order."], "caution": "Some of these results are doubtful; see the notes after them.", "structure": {"cell": {"a": 4.006, "c": 9.79}, "sites": [["Np", "2a", 0, 0, 0], ["Fe", "4d", 0, 0.5, 0.25], ["Si", "4e", 0, 0, 0.3745]], "relaxed_in": "r²SCAN", "starting_structure": "a calculated one from the Materials Project"}, "values": {"magnetic_order": "antiferromagnetic", "kind_of_order_is_decided_in_this_method": true, "net_moment_μB_per_formula_unit": 0.0, "site_moments_μB": {"Np": [3.55, -3.55], "Fe": [2.25, -2.25]}, "with_spin_orbit": {"sizes_of_spin_moments_μB": {"Np": 3.35, "Fe": 2.25}}, "without_it_on_the_same_k_points": {"sizes_of_spin_moments_μB": {"Np": 3.55, "Fe": 2.25}}, "list_of_orders": [{"order": "the ground state's order (spins opposed in half of the Fe–Fe pairs at 2.83 Å, half of the Fe–Np pairs at 3.16 Å and all of the Fe–Fe pairs at 4.90 Å)", "energy_meV_per_magnetic_atom": -158}, {"order": "spins opposed in half of the Fe–Fe pairs at 2.83 Å, half of the Fe–Np pairs at 3.16 Å and none of the Fe–Fe pairs at 4.90 Å", "energy_meV_per_magnetic_atom": -109}, {"order": "spins opposed in all of the Fe–Fe pairs at 2.83 Å, half of the Fe–Np pairs at 3.16 Å and none of the Fe–Fe pairs at 4.90 Å", "energy_meV_per_magnetic_atom": -85}, {"order": "Fe opposed to Np (spins opposed in none of the Fe–Fe pairs at 2.83 Å, all of the Fe–Np pairs at 3.16 Å and none of the Fe–Fe pairs at 4.90 Å)", "energy_meV_per_magnetic_atom": -79}, {"order": "parallel spins", "energy_meV_per_magnetic_atom": 0}]}, "ground_state": {"method": "r²SCAN", "program": "dft", "energy_above_hull_meV_per_atom": 0}, "notes_on_the_results": {"notes": ["By their coarse meshes of k-points, the list's energies can be several meV off.", "Spins are opposed in half of the Fe–Fe pairs at 2.83 Å and in half of the Fe–Np pairs at 3.16 Å.", "This is the lowest state found from 21 collinear starts. The list's distances and energies, per Np or Fe atom, are from rougher runs with fewer k-points, on one structure close to the final one. With the two compared states relaxed and with the full k-points, this state lies 18.4 meV per Np or Fe atom below parallel spins. The list leaves out further states, from −71 up.", "In its magnetic order, a distortion strains the crystal by up to 1.3% and shifts atoms by up to 0.02 Å, which is averaged out in the structure that is given.", "Spin–orbit coupling takes the ground state's density of states at the Fermi level from 0.44 to 0.54 per eV per atom."]}}